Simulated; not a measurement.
{"formula": "Sr2PtSi3", "space_group": "P6/mmm", "property": "optical response and colour of a metal", "method": {"name": "r²SCAN", "program": "dft", "known_error": "In our tests on 21 metals, its reflectance near 633 nm missed the measured one by 4 percentage points in the median, but by 19 to 28 in copper, TiN and AuAl₂, and in an earlier test by 38 in VN."}, "notes": ["The spectrum is that of independent particles, without local fields or spin–orbit coupling. The free electrons' damping isn't calculated, but taken as 0.1 eV. The transitions between bands are smeared by 0.1 eV, and their lifetimes, which would smooth peaks and dips, are left out.", "A reflectance is a flat surface's at normal incidence, and the colour is that of its mirror reflection in daylight. They and ε are means over polarisations. The film is free-standing and has that mean ε, and the sunlight is AM1.5G. The sphere is far smaller than the wavelength, and a value for a range is a mean over photon energy. The dip is the lowest clear local minimum from 390 to 750 nm, and its place is only rough.", "The lowest plasmon is taken as the first energy at which ε₁ rises through zero with an ε₂ under 2, or under 5 if that zero is sharp. The strongest peak of energy loss can lie far higher. Over 8 eV ε₁ often grazes zero, so the plasmon can be many eV wide, and another zero could have counted. Its energy hasn't been tested against measurement."], "values": {"unscreened_plasma_energy_of_free_electrons_eV": 3.14, "least_unscreened_plasma_energy_over_polarisations_eV": 2.54, "polarisation_of_plasmon_and_onset": "across c", "lowest_plasmon_eV": 13.52, "interband_onset_eV": null, "reflectance_percent": {"450 nm": 36, "550 nm": 37, "633 nm": 33, "650 nm": 33}, "permittivity_at_633_nm": {"ε1": 5.0, "ε2": 7.6}, "dip_in_reflectance": {"wavelength_nm": 650, "reflectance_percent": 33}, "interband_ε2": {"0.5 eV": 34, "0.75 eV": 42, "1 eV": 17, "1.25 eV": 9.3, "1.5 eV": 8.2, "2 eV": 7.6, "3 eV": 12, "5 eV": 5.3}, "colour_CIELAB": {"L*": 67, "a*": -6, "b*": 0, "C*": 6}, "sunlight_absorbed_by_an_opaque_piece_percent": 56, "daylight_through_a_10_nm_film_percent": 42, "width_of_hyperbolic_range_eV": 0.0, "absorption_of_a_small_sphere_in_water_um2_per_um3": {"400 to 700 nm": 13, "700 to 1350 nm": 8.0}, "mean_interband_ε2_from_800_to_2500_nm": 22}, "structure": {"cell": {"a": 8.281, "c": 4.651}, "sites": [["Sr", "1a", 0, 0, 0], ["Sr", "3f", 0.5, 0, 0], ["Pt", "2d", "1/3", "2/3", 0.5], ["Si", "6m", 0.1672, 0.3344, 0.5]], "relaxed_in": "r²SCAN", "starting_structure": "a calculated one, made by putting other elements into a structure from the Materials Project or the Crystallography Open Database and relaxing it with the learned potential PET-OMat"}, "ground_state": {"method": "r²SCAN", "program": "dft", "energy_above_hull_meV_per_atom": 0, "magnetic_order": "none"}, "notes_on_the_results": {"notes": ["The free electrons' plasma energy is 3.14 eV (3.4 across c and 2.5 along c). The plasmon is given for light polarised across c, where the crystal conducts best. That polarisation's ε₁ first rises through zero at 0.52 eV, but with an ε₂ of 59 that is too damped to count as a plasmon. The lowest zero that is sharp, or has little loss, is the plasmon at 13.52 eV.", "Up to 8 eV, the mean ε₂ of the transitions between bands has local peaks of 44 at 0.7 eV and 13 at 3.4 eV. For light polarised across c, the ε₂ of the transitions between bands is already over 1 at 0.3 eV, the lowest energy that is looked at, so no onset is given. A clear window, in which it stays under 1 just above the plasmon, is looked for only where the plasmon lies under 5 eV.", "At 633 nm, by axis, ε is 3.6 + 11i across c and 7.9 + 1.7i along c. Depending on the polarisation, it reflects 38% across c and 23% along c, a contrast of 15 points.", "Between 0.5 and 5 eV, a small sphere of it in water absorbs with its most prominent peak at 0.76 eV, where its cross-section for each volume is 8.6 μm² per μm³ and ε is −2.9 + 3.4i for the polarisation that absorbs most. By 5 eV that cross-section has risen further, to 85. The sphere's plasmon needs ε₁ near −3.5 and a small ε₂.", "From 3.50 eV to 6.98 eV, ε₁ is negative for one polarisation and positive for another, and that is the widest of several such stretches. But to count as hyperbolic it has to be larger in size than ε₂ in both, and no such range is 0.05 eV wide. Within that stretch it comes nearest at 4.38 eV, where ε is −4.5 + 8.5i across c and 3.8 + 7.2i along c."]}, "run_times": {"this_property": ["r²SCAN single point with independent-particle optics (12 atoms, 270 k-points, 159 bands, k·p interpolation between the k-points): 98 s on 4 vCPUs (AMD EPYC)."]}}